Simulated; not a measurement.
{"formula": "Dy2GeI2", "space_group": "P-3m1", "property": "band gap", "method": {"name": "HSE06, without phonons or spin–orbit coupling", "program": "our DFT code", "known_error": "We have no test on a narrow gap among heavy atoms with 4f electrons in the core, and in our tests on 56 compounds of Tl, Pb or Bi, HSE06 without spin–orbit coupling missed the measured gap by 0.5 eV on average, and was usually too wide."}, "notes": ["Real 4f levels can lie within the gap, and absorb light below it.", "The remaining notes are on the crystal's structure and ground state.", "Dy is calculated as trivalent, with its 4f electrons held in the core, so their moment and levels are left out. Its PAW file is pslibrary's, regenerated with an added f projector that was set by agreement with VASP.", "Dy is really divalent in salts such as its diiodide, but is held trivalent here. So this crystal may really lie above a mixture that holds Dy²⁺.", "The ground state's values with spin–orbit coupling are our DFT code's without it, plus the changes that VASP finds in r²SCAN, since our DFT code can't add it with our PAW files that hold 4f electrons in the core."], "caution": "Some of these results are doubtful; see the notes after them.", "values": {"band_gap_eV": 0.44, "gap_type": "indirect", "valence_top_at": "Γ", "conduction_bottom_at": "M", "least_direct_gap_eV": 0.89, "least_direct_gap_at": "M", "band_gap_with_spin_orbit_eV": null}, "structure": {"cell": {"a": 4.198, "c": 10.565}, "sites": [["Dy", "2d", "1/3", "2/3", 0.1464], ["Ge", "1a", 0, 0, 0], ["I", "2d", "1/3", "2/3", 0.6648]], "relaxed_in": "r²SCAN+rVV10", "starting_structure": "a calculated one from the Alexandria database"}, "ground_state": {"method": "r²SCAN+rVV10", "program": "our DFT code", "energy_above_hull_meV_per_atom": 0, "band_gap_eV": 0.26, "band_gap_with_spin_orbit_eV": 0.15, "magnetic_order_without_4f_moments": "none"}, "notes_on_the_results": {"notes": ["The gap with spin–orbit coupling isn't calculated, since our PAW files with 4f electrons in the core are only scalar-relativistic. The change that VASP finds in the ground state's gap can't stand in for it, since that gap is closed or may be inverted.", "Spin–orbit coupling, which is left out, may narrow this gap, or close or invert one so narrow.", "The remaining notes are on the crystal's structure and ground state.", "The ground state's band edges weren't searched for again with spin–orbit coupling, so its gap with that may be too wide."]}, "run_times": {"this_property": ["Our DFT code, HSE06 single point with band energies, 2 runs (5 atoms, 144 k-points): 1.8 min (bands at 2 k-points) and 2.3 min (bands at 6 k-points) on 16 vCPUs (Intel Xeon)."]}}